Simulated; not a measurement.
{"formula": "C2PCl9", "space_group": "R-3m", "property": "effective masses", "method": {"name": "r²SCAN+rVV10 without spin–orbit coupling or phonons, as the bare bands' conductivity masses, averaged over each edge's carriers at 300 K", "program": "The DFT code and BoltzTraP2 26.3.1"}, "notes": ["A carrier's mass is the harmonic mean over directions.", "The distance to the next band is the least at one k-point, among the states within 0.1 eV of the edge.", "Coordinates of k are in the reciprocal axes of the conventional cell.", "The remaining notes are on the crystal's structure and ground state.", "In a crystal of molecules, the gap in r²SCAN+rVV10 was typically 35 to 45% narrower than by G₀W₀ in our tests."], "caution": "Some of these results are doubtful; see the notes after them.", "values": {"electron_mass_mₑ": 2.0, "electron_masses_by_direction_mₑ": {"in the ab plane": 1.7, "along c": 3.1}, "electron_density_of_states_mass_mₑ": 2.7, "effective_density_of_conduction_states_at_300_K_per_cm3": 1.1e+20, "conduction_bottom_at": "near k = (0, 0, 1.3)", "distance_to_the_next_conduction_band_eV": 0.02, "hole_mass_mₑ": 5.2, "hole_masses_by_direction_mₑ": {"in the ab plane": 6.7, "along c": 3.5}, "hole_density_of_states_mass_mₑ": 10, "effective_density_of_valence_states_at_300_K_per_cm3": 8.3e+20, "valence_top_at": "near k = (0.32, 0.25, 0.07)", "distance_to_the_next_valence_band_eV": 0.07}, "structure": {"cell": {"a": 10.293, "c": 17.363}, "sites": [["C", "6c", 0, 0, 0.127], ["C", "6c", 0, 0, 0.3595], ["P", "6c", 0, 0, 0.2429], ["Cl", "18h", 0.0936, 0.9064, 0.6056], ["Cl", "18h", 0.0936, 0.9064, 0.9073], ["Cl", "18h", 0.1147, 0.8853, 0.2432]], "relaxed_in": "r²SCAN+rVV10", "starting_structure": "a calculated one from the Materials Cloud three-dimensional crystals database, as copied in the data set Massive Atomic Diversity"}, "ground_state": {"method": "r²SCAN+rVV10", "program": "dft", "energy_above_hull_meV_per_atom": 136, "magnetic_order": "none"}, "notes_on_the_results": {"on_the_method": {"known_error": "We have no test on crystals of molecules or on bands as narrow as its holes', whose masses depend strongly on the functional, and whose real carriers often hop as small polarons."}}, "run_times": {"this_property": ["r²SCAN+rVV10 single point with band energies, 5 runs (24 atoms, 3×3×3 k-mesh): from 8 s (bands at 19 k-points) to 37 s (bands at 320 k-points) on 16 vCPUs (AMD EPYC), summing to 1.9 min.", "r²SCAN+rVV10 single point with band energies (24 atoms, 3×3×3 k-mesh, bands at 2 k-points): 11 s on 4 vCPUs (AMD EPYC).", "BoltzTraP2, band interpolation and Boltzmann transport (24 atoms, 10 bands, 192 irreducible k-points): 4 s on 4 vCPUs (AMD EPYC).", "Together these used 32 vCPU-minutes."]}}